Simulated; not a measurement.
{"formula": "VCrMn2", "space_group": "Fm-3m", "property": "plasma frequency and Fermi velocity", "method": {"name": "r²SCAN", "program": "The DFT code and BoltzTraP2 26.3.1", "known_error": "In our tests on 28 metals, its plasma frequencies missed the measured ones by 13% in the median and were mostly too high, most of all in the magnets Fe and FeSn, at 1.7 and 2.6 times the measured."}, "notes": ["BoltzTraP2 interpolated the bands from 120 irreducible k-points. The sums over the Fermi surface are at 300 K, without spin–orbit coupling. The plasma frequency is Drude's, unscreened. All electrons are taken to have one mean free path λ, which isn't calculated. Correlations that make electrons heavier are left out.", "These are the figures of the magnetic order that is given, and can change much with that order.", "The remaining notes are on the crystal's structure and ground state.", "r²SCAN can give a metal moments that are too large, or that the real one lacks, and can choose the wrong order.", "r²SCAN's large moments on Mn made several metals' volumes over 5% too large in our tests."], "structure": {"cell": {"a": 6.05}, "sites": [["V", "4a", 0, 0, 0], ["Cr", "4b", 0.5, 0.5, 0.5], ["Mn", "8c", 0.25, 0.25, 0.25]], "relaxed_in": "r²SCAN", "starting_structure": "a calculated one from the Alexandria database"}, "values": {"plasma_frequency_eV": 4.89, "rms_fermi_velocity_1e5_m_per_s": 6.57, "resistivity_times_mean_free_path_1e-16_ohm_m2": 14.0, "spin_polarisation_of_current_percent": 100}, "ground_state": {"method": "r²SCAN", "program": "dft", "energy_above_hull_meV_per_atom": 0, "magnetic_order": "ferrimagnetic"}, "notes_on_the_results": {"notes": ["The mean plasma frequency is 4.89 eV for the majority spin and 0.04 eV for the minority spin, which add in squares. In these sums the two spins have 0.29 and 0.00 states per eV and atom. With one relaxation time, the current's spin polarisation is 100%, in favour of the majority spin."]}, "run_times": {"this_property": ["r²SCAN single point with band energies, 3 runs (4 atoms, 16×16×16 k-mesh, spin-polarised): from 22 s (bands at 56 k-points) to 25 s (bands at 320 k-points) on 4 vCPUs (Intel Xeon), summing to 72 s.", "BoltzTraP2, band interpolation and Boltzmann transport, 2 runs (4 atoms, 8 bands): 17 s (56 irreducible k-points) and 17 s (120 irreducible k-points) on 4 vCPUs (AMD EPYC).", "Together these used 7.1 vCPU-minutes."]}}